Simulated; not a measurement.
{"formula": "ZrS3", "space_group": "Cmcm", "property": "point defect", "of": {"defect": "Zr vacancy"}, "method": {"name": "HSE06 supercell at one k-point, with the atoms held where r²SCAN+rVV10 left them after a search in PBEsol, and corrected for its size", "program": "VASP 6.6.1, with our DFT code for the band gap and the permittivities, and pydefect 0.10.1 for the correction"}, "notes": ["Charges from +2 to −2 were calculated, in a supercell of 48 atoms whose images lie 10.1 Å apart. There, at one mean-value k-point, away from Γ, VASP relaxed eleven defect structures with PBEsol, and then, with r²SCAN+rVV10, the best at each charge that the defect held. A relaxation stops, often at its first step in the second functional, once it is predicted to gain under 4 meV more in the first or 8 meV in the second, and that gain is counted. One that runs out of steps may have up to 50 meV left. The size correction (after Kumagai and Oba) uses a static permittivity of 5.6 to 15.1 by axis.", "The remaining notes are on the crystal's structure and ground state.", "The gap in r²SCAN+rVV10 is typically 20 to 30% too narrow, by our tests."], "caution": "Some of these results are doubtful; see the notes after them.", "values": {"host_band_gap_eV": 1.82, "stable_charges": null, "transition_levels": [{"charges": "0/-1", "above_valence_band_eV": null, "below_conduction_band_eV": null}, {"charges": "-1/-2", "above_valence_band_eV": null, "below_conduction_band_eV": null}]}, "structure": {"cell": {"a": 5.144, "b": 18.237, "c": 3.637}, "sites": [["Zr", "4c", 0, 0.1742, 0.25], ["S", "4c", 0, 0.7233, 0.25], ["S", "8g", 0.2015, 0.9118, 0.25]], "relaxed_in": "r²SCAN+rVV10", "starting_structure": "a calculated one from the Alexandria database"}, "ground_state": {"method": "r²SCAN+rVV10", "program": "our DFT code", "energy_above_hull_meV_per_atom": 7, "magnetic_order": "none"}, "notes_on_the_results": {"notes": ["VASP then ran HSE06 on three of the defect's structures and on the perfect cell, with the atoms held. Those are the states that were stable in r²SCAN or might become so, and the hybrid hasn't tested any other charge. The valence-band top is the perfect cell's highest level, moved by r²SCAN's step from its k-point to the true top, and the gap of 1.8 eV is HSE06's by our DFT code.", "The study in r²SCAN has these doubts. A separate search, for the crystal's neutral vacancies, which our DFT code relaxed from a learned potential's guesses, found this defect lower, with a formation energy at the valence-band top of 2.26 eV at a charge of 0. So which charges are stable isn't settled, nor is any level or energy that this undercuts. The hybrid ran only on its structures, so a level beside a charge of 0, −1 and −2 isn't settled here either.", "As the Fermi level rises through the gap, the defect's charge seems to go from 0 to −1, then −2. (0/−1) isn't settled, and came out 0.85 eV above the valence-band top and 0.97 eV below the conduction-band bottom. (−1/−2) isn't settled, and came out 1.46 eV above the valence-band top and 0.36 eV below the conduction-band bottom. No positive state was found to be stable in the gap.", "Counting from the valence-band top, the study from r²SCAN+rVV10's energies, in the same gap, has (0/−1) at 0.82 eV; (−1/−2) at 1.35 eV. Not all of that study's levels are settled.", "At a charge of 0, its 8 nearest S (at first 2.61 to 2.72 Å away) move by up to 0.6 Å outwards and 0.1 Å inwards, and two S have formed a bond of 2.40 Å. At a charge of −1, with one unpaired electron and 82% of the atoms' spin on two S, its 8 nearest S (at first 2.61 to 2.72 Å away) move by up to 0.5 Å outwards and 0.1 Å inwards, and two S have formed a bond of 2.49 Å. At a charge of −2, its 8 nearest S (at first 2.61 to 2.72 Å away) move by up to 0.5 Å outwards.", "The remaining notes are on the crystal's structure and ground state.", "The crystal lies 7 meV per atom above another structure of this formula, one from the Materials Project in space group P2_1/m."], "on_the_method": {"known_error": "This sort of defect wasn't checked systematically, but donors' levels deeper than 0.1 eV were 0.3 eV from measured ones on average, and anion vacancies' 0.5 eV."}}, "run_times": {"this_property": ["Our DFT code, r²SCAN single point, 2 runs (8 atoms): 4 s (60 k-points) and 17 s (200 k-points) on 4 vCPUs.", "Our DFT code, r²SCAN single point with band energies, 2 runs (8 atoms, 60 k-points): 6 s (bands at 4 k-points) and 22 s (bands at 83 k-points) on 4 vCPUs.", "Our DFT code, HSE06 single point with band energies (8 atoms, 96 k-points, bands at 1 k-point): 38 s on 16 vCPUs (AMD EPYC).", "Our DFT code, r²SCAN single point with band energies (8 atoms, 140 k-points, bands at 4 k-points): 6 s on 4 vCPUs (AMD EPYC).", "Our DFT code, r²SCAN DFPT Γ-point phonons, permittivity and Born charges with their ground state (8 atoms, 120 k-points, further k-points of its own for the field's response): 26 s on 16 vCPUs (AMD EPYC).", "pydefect, finite-size charge corrections, 13 runs: 2 to 3 s each on 4 vCPUs, summing to 27 s.", "Its runs, timed or not, include those on the perfect crystal, and the semilocal search for the defect's structures."]}}